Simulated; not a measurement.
{"formula": "NiPt9In2", "space_group": "P4/mmm", "property": "magnetocrystalline anisotropy and orbital moments", "method": {"name": "r²SCAN with spin–orbit coupling, by second variation with a local stand-in for r²SCAN's exchange–correlation kernel in the spins' response", "program": "dft", "known_error": "On 20 ferromagnetic metals in our tests, given their measured structures and orders, it had the measured easy direction for 15 and the anisotropy constant within a factor of two for 10, but another order can reverse its sign."}, "notes": ["In the calculated order, spins are opposed in half of the Ni–Ni pairs at 3.98 Å and in all at 5.62 Å. The real crystal's pattern can be another.", "Orbital moments are means over a site's atoms, within atomic spheres, in second variation, and positive where parallel to the atom's spin.", "The finest k-mesh has 1,080 points, with 203 empty bands and a smearing of 0.1 eV.", "The anisotropy is for 0 K, and includes the dipolar energy. We haven't tested the orbital moments against measurements.", "An element's sites are numbered as they come in the structure.", "The remaining notes are on the crystal's structure and ground state.", "r²SCAN can give a metal moments that are too large, or that the real one lacks, and can choose the wrong order."], "caution": "Some of these results are doubtful; see the notes after them.", "structure": {"cell": {"a": 3.975, "c": 11.845}, "sites": [["Ni", "1a", 0, 0, 0], ["Pt", "1c", 0.5, 0.5, 0], ["Pt", "2e", 0, 0.5, 0.5], ["Pt", "2h", 0.5, 0.5, 0.3283], ["Pt", "4i", 0, 0.5, 0.156], ["In", "2g", 0, 0, 0.3285]], "relaxed_in": "r²SCAN", "starting_structure": "a calculated one from the Alexandria database"}, "values": {"anisotropy_constant_MJ_per_m3": 0.13, "anisotropy_energy_meV_per_magnetic_atom": 0.16, "easy_axis": "b", "hard_axis": "a", "direction_is_clear_of_the_k_point_error": true, "orbital_moments_μB": {"spins along b": {"Ni": 0.033, "Pt4": 0.017}, "spins along c": {"Ni": 0.035, "Pt4": 0.007}}}, "ground_state": {"method": "r²SCAN", "program": "dft", "energy_above_hull_meV_per_atom": 22, "magnetic_order": "antiferromagnetic"}, "notes_on_the_results": {"notes": ["Spin–orbit coupling is added to the collinear state by second variation. In r²SCAN the spin moments within atomic spheres are Ni ±1.22 μB.", "The easiest direction is b. Spins along c cost 0.156 meV per magnetic atom more, and along a, the hardest, 0.390. The barrier between the first two is K = 0.133 MJ/m³, to within about 0.036 from the k-points and their smearing. The order has less symmetry than the crystal, and this is for the domain whose spins are reversed by the shortest step along b and kept by that along a.", "In meV per magnetic atom, the energy along c less that along b is made of +0.162 from spin–orbit coupling in second variation and −0.007 from the dipolar fields of every atom's moment (without a sample's shape). Half the change in each element's spin–orbit energy is Ni +0.000, Pt +0.106, In +0.007. That splits what two elements cause together equally between them, and would add up to the first part if second order were exact.", "The DFT code's own check of how the spins respond is poor here, so second variation may be far off a self-consistent result.", "The remaining notes are on the crystal's structure and ground state.", "In its magnetic order, a distortion strains the crystal by up to 0.7% and shifts atoms by up to 0.02 Å, which is averaged out in the structure that is given."]}, "run_times": {"this_property": ["r²SCAN single point with force-theorem magnetic anisotropy, 2 runs (24 atoms, 135 k-points, spin-polarised): 2.3 min and 10 min (1,080-point k-mesh for the non-self-consistent bands) on 16 vCPUs (AMD EPYC).", "pymatgen, Ewald sums of magnetic dipoles: 1 s on 4 vCPUs (AMD EPYC).", "Together these used 3.3 vCPU-hours."]}}